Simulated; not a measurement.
{"formula": "MgPdZn6", "space_group": "C2/m", "property": "electric field gradients and quadrupole couplings", "method": {"name": "r²SCAN", "program": "our DFT code", "known_error": "In our tests on 74 crystals, 83 quadrupole couplings of various elements lay typically 10% from the measured ones, and within 25% four times in five, though small ones can be far off."}, "notes": ["The gradients are for atoms at rest. Vzz is the tensor's principal value of largest size. A coupling is the size of eQVzz/h, for the isotope's tabulated quadrupole moment Q (Stone, IAEA, INDC(NDS)-0833, 2021). A site's number counts its element's sites in the structure's order.", "The gradient at Pd is what is left of large parts that cancel. In our repeats of gradients over 0.3 × 10²¹ V/m² that passed our other checks, our DFT code's and VASP's sizes differed by over a quarter at 3 of 36 sites of Pd and 12 of 55 of Pt."], "caution": "Some of these results are doubtful; see the notes after them.", "structure": {"cell": {"a": 5.105, "b": 8.671, "c": 5.588, "beta": 99.39}, "sites": [["Mg", "2a", 0, 0, 0], ["Pd", "2c", 0, 0, 0.5], ["Zn", "4i", 0.4944, 0, 0.7379], ["Zn", "8j", 0.2447, 0.249, 0.7376]], "relaxed_in": "r²SCAN", "starting_structure": "a calculated one from the Alexandria database"}, "values": {"sites": {"Mg": {"Vzz_1e21_V_per_m2": -1.22, "asymmetry": 0.12, "isotope": "25Mg", "quadrupole_coupling_size_MHz": 5.87, "highest_NQR_line_MHz": 1.76}, "Pd": {"Vzz_1e21_V_per_m2": 3.6, "asymmetry": 0.24, "isotope": "105Pd", "quadrupole_coupling_size_MHz": 57.5, "highest_NQR_line_MHz": 17.0}, "Zn1": {"Vzz_1e21_V_per_m2": 6.85, "asymmetry": 0.15, "Vzz_axis": "towards a neighbouring Zn", "isotope": "67Zn", "quadrupole_coupling_size_MHz": 20.2, "highest_NQR_line_MHz": 6.04}, "Zn2": {"Vzz_1e21_V_per_m2": 6.11, "asymmetry": 0.33, "Vzz_axis": "at 76° to its shortest bond (to Zn)", "isotope": "67Zn", "quadrupole_coupling_size_MHz": 18.0, "highest_NQR_line_MHz": 5.29}}}, "ground_state": {"method": "r²SCAN", "program": "our DFT code", "energy_above_hull_meV_per_atom": 108, "magnetic_order": "none"}, "notes_on_the_results": {"notes": ["At Mg and Pd, a coarser mesh of k-points may change the gradient by up to a quarter, or by 0.04 × 10²¹ V/m² where it is small."]}, "run_times": {"this_property": ["Our DFT code, r²SCAN single point with electric field gradients, 2 runs (8 atoms): 16 s (1,600 k-points) and 23 s (3,168 k-points) on 16 vCPUs."]}}